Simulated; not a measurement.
{"formula": "ThTi2O6", "space_group": "C2/m", "property": "electric field gradients and quadrupole couplings", "method": {"name": "r²SCAN", "program": "dft", "known_error": "In our tests on 74 crystals, 83 quadrupole couplings of various elements lay typically 10% from the measured ones, and within 25% four times in five, though small ones can be far off."}, "notes": ["The gradients are for atoms at rest. Vzz is the tensor's principal value of largest size. A coupling is the size of eQVzz/h, for the isotope's tabulated quadrupole moment Q (Stone, IAEA, INDC(NDS)-0833, 2021). A site's number counts its element's sites in the structure's order.", "Spin–orbit coupling is left out, which can move the gradients at and beside Th. In our tests it moved some heavy elements' by next to nothing, and Bi's in Bi₂Se₃ by over half.", "We haven't compared a gradient at Th with measurement, so the known error doesn't cover it.", "The remaining notes are on the crystal's structure and ground state.", "In a wide-gap oxide of Ti, V, Nb, Ta, Mo or W, the gap in r²SCAN is typically 0 to 15% below the measured edge of absorption, by our tests."], "caution": "Some of these results are doubtful; see the notes after them.", "structure": {"cell": {"a": 9.852, "b": 3.823, "c": 7.05, "beta": 119.07}, "sites": [["Th", "2a", 0, 0, 0], ["Ti", "4i", 0.1765, 0, 0.6062], ["O", "4i", 0.0237, 0, 0.6879], ["O", "4i", 0.2791, 0, 0.4056], ["O", "4i", 0.3439, 0, 0.8899]], "relaxed_in": "r²SCAN", "starting_structure": "a measured one from the Crystallography Open Database"}, "values": {"sites": {"Th": {"Vzz_1e21_V_per_m2": 44.6, "asymmetry": 0.92, "isotope": "229Th", "quadrupole_coupling_size_MHz": 3351, "highest_NQR_line_MHz": 898}, "Ti": {"Vzz_1e21_V_per_m2": 1.83, "asymmetry": 0.63, "Vzz_axis": "along b", "isotope": "49Ti", "quadrupole_coupling_size_MHz": 10.9, "highest_NQR_line_MHz": 2.25}, "O1": {"Vzz_1e21_V_per_m2": -0.64, "asymmetry": 0.34, "isotope": "17O", "quadrupole_coupling_size_MHz": 0.397, "highest_NQR_line_MHz": 0.116}, "O2": {"Vzz_1e21_V_per_m2": 2.23, "asymmetry": 0.45, "isotope": "17O", "quadrupole_coupling_size_MHz": 1.38, "highest_NQR_line_MHz": 0.4}, "O3": {"Vzz_1e21_V_per_m2": -1.2, "asymmetry": 0.77, "isotope": "17O", "quadrupole_coupling_size_MHz": 0.744, "highest_NQR_line_MHz": 0.204}}}, "ground_state": {"method": "r²SCAN", "program": "dft", "energy_above_hull_meV_per_atom": 0, "magnetic_order": "none"}, "notes_on_the_results": {"notes": ["Where the asymmetry is near 1, Vzz's sign and axis say little."]}, "run_times": {"this_property": ["r²SCAN single point with electric field gradients (9 atoms, 360 k-points): 12 s on 4 vCPUs (AMD EPYC)."]}}